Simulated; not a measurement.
{"formula": "AgCu2SbS4", "space_group": "I-42m", "property": "Seebeck coefficient against doping and temperature", "of": {"carriers": "electrons"}, "method": {"name": "Boltzmann equation at a constant relaxation time, on r²SCAN's bands with spin–orbit coupling", "program": "The DFT code and BoltzTraP2 26.3.1", "known_error": "In our tests on six undoped semimetals at 300 K, it had the wrong sign in four, and missed the measured coefficients by 9 to 177 μV/K. In later tests with the DFT code on ScAs and WSi₂, whose bands overlap by over 1 eV, it had the right signs, and missed their small coefficients by up to 7 μV/K. In our tests on 18 doped crystals with gaps under 1 eV in r²SCAN, it missed 76 measured coefficients by 24 μV/K in the median, and nine in ten by under 100."}, "notes": ["BoltzTraP2 interpolated the bands from 181 k-points that symmetry leaves distinct, and misses further points near the edges by about 4 meV.", "The undoped values hang on the gap, and the coefficient above all on the assumption that electrons and holes have the same relaxation time.", "Each mass is that of one parabolic band with as many electrons and the same conductivity or Seebeck coefficient. Those are of the electrons alone, and count the undoped crystal's own among them.", "The values without an axis are for grains of all orientations side by side.", "While one sign of carrier conducts, the coefficient depends on how the relaxation time changes with energy, and not on its length. The second set of values has scattering in proportion to the density of states, which in doped crystals missed measurements by more, nearly always falling short, and sometimes had the wrong sign.", "Doping only moves the Fermi level in the static crystal's bands, which is crude at 10²¹ per cm³. Phonon drag and polarons are left out, and whether the crystal can be so doped or so heated isn't calculated.", "The remaining notes are on the crystal's structure and ground state.", "r²SCAN puts Cu's and Ag's filled d levels too high, so such a compound's gap is typically 0.6 to 1.1 eV too narrow, and can close."], "caution": "Some of these results are doubtful; see the notes after them.", "values": {"net_doping_per_cm3": [1e+18, 1e+19, 1e+20, 1e+21], "seebeck_coefficient_microvolt_per_K": {"300 K": [-79, -68, -75, null], "600 K": [-48, -98, -130, -71], "900 K": [-9, -30, -136, -99]}, "seebeck_coefficient_with_scattering_by_density_of_states_microvolt_per_K": {"300 K": [-35, 7, 71, null], "600 K": [-25, -7, 63, 54], "900 K": [-18, -12, 30, 83]}, "seebeck_coefficient_by_axis_microvolt_per_K": {"a": {"300 K": [-79, -74, -86, null], "600 K": [-40, -104, -148, -79], "900 K": [-8, -32, -152, -105]}, "c": {"300 K": [-79, -61, -57, null], "600 K": [-57, -90, -100, -48], "900 K": [-10, -27, -106, -81]}}, "conductivity_over_relaxation_time_1e18_per_ohm_m_s": {"300 K": [0.57, 1.8, 7.0, null], "600 K": [1.6, 1.9, 5.9, 24], "900 K": [3.5, 3.5, 5.3, 22]}, "conductivity_over_relaxation_time_by_axis_1e18_per_ohm_m_s": {"a": {"300 K": [0.41, 1.4, 6.4, null], "600 K": [1.3, 1.6, 5.5, 27], "900 K": [3.3, 3.3, 5.1, 24]}, "c": {"300 K": [0.89, 2.5, 8.1, null], "600 K": [2.0, 2.5, 6.6, 19], "900 K": [3.8, 3.9, 5.6, 17]}}, "undoped_seebeck_coefficient_microvolt_per_K": {"300 K": -55, "600 K": -40, "900 K": -6}, "undoped_seebeck_coefficient_with_scattering_by_density_of_states_microvolt_per_K": {"300 K": -49, "600 K": -27, "900 K": -18}, "undoped_seebeck_coefficient_by_axis_microvolt_per_K": {"a": {"300 K": -45, "600 K": -31, "900 K": -5}, "c": {"300 K": -66, "600 K": -52, "900 K": -8}}, "undoped_conductivity_over_relaxation_time_1e18_per_ohm_m_s": {"300 K": 0.48, "600 K": 1.5, "900 K": 3.4}, "undoped_conductivity_over_relaxation_time_by_axis_1e18_per_ohm_m_s": {"a": {"300 K": 0.34, "600 K": 1.3, "900 K": 3.3}, "c": {"300 K": 0.75, "600 K": 2.0, "900 K": 3.8}}, "undoped_carriers_of_each_sign_per_cm3": {"300 K": 1.3e+18, "600 K": 9.1e+18, "900 K": 4e+19}, "fermi_level_above_the_conduction_band_bottom_eV": {"300 K": [0.07, 0.17, 0.33, null], "600 K": [0.11, 0.14, 0.28, 0.48], "900 K": [0.13, 0.14, 0.22, 0.45]}, "conductivity_mass_in_electron_masses": {"300 K": [0.092, 0.16, 0.4, null], "600 K": [0.21, 0.24, 0.48, 1.2], "900 K": [0.49, 0.51, 0.65, 1.3]}, "seebeck_mass_in_electron_masses": {"300 K": [0.065, 0.11, 0.56, null], "600 K": [0.17, 0.2, 0.55, 1.2], "900 K": [0.45, 0.46, 0.65, 1.2]}, "highest_power_factor_over_relaxation_time_1e10_W_per_m_K2_s": {"300 K": 4.6, "600 K": 14, "900 K": 22}, "doping_at_that_power_factor_per_cm3": {"300 K": 2e+20, "600 K": 4e+20, "900 K": 7e+20}, "seebeck_coefficient_at_that_power_factor_microvolt_per_K": {"300 K": -65, "600 K": -98, "900 K": -115}, "with_a_coefficient_of_at_least_100_microvolt_per_K": {"highest_power_factor_over_relaxation_time_1e10_W_per_m_K2_s": {"600 K": 14}, "doping_at_that_power_factor_per_cm3": {"600 K": 4e+20}, "seebeck_coefficient_at_that_power_factor_microvolt_per_K": {"600 K": -101}}, "gap_of_these_bands_eV": 0.01}, "structure": {"cell": {"a": 5.579, "c": 10.71}, "sites": [["Ag", "2a", 0, 0, 0], ["Cu", "4d", 0, 0.5, 0.25], ["Sb", "2b", 0, 0, 0.5], ["S", "8i", 0.2402, 0.2402, 0.3603]], "relaxed_in": "r²SCAN", "starting_structure": "a calculated one from the Alexandria database"}, "ground_state": {"method": "r²SCAN", "program": "dft", "energy_above_hull_meV_per_atom": 18, "magnetic_order": "none"}, "notes_on_the_results": {"notes": ["The undoped crystal's own electrons and holes change the coefficient by 10 μV/K or more up to 10¹⁸ per cm³ at 300 K, up to 10¹⁹ at 600 K and up to 10²⁰ at 900 K, and the second set's often at heavier doping and lower temperature too. Those values hang on the gap, and on giving electrons and holes the same relaxation time. r²SCAN usually makes a gap too narrow. HSE06 gives these bands a gap of 0.72 eV.", "The bands have next to no gap or overlap, against a gap or overlap of under 0.05 eV without spin–orbit coupling. A narrow gap or an overlap can change much with the method, and these results with it.", "Within 0.3 eV of their bottom, the conduction bands have minima at Γ (one valley) and at the zone-boundary point k = (0.5, 0.5, 0) (2 valleys, 0.29 eV higher). Here k is in the reciprocal axes of the conventional cell. Valleys with a barrier of under 15 meV between them count as one.", "If the real crystal has a gap, even HSE06 may leave it too narrow or closed, since the structure was relaxed without one, which can move the bonds that set it.", "A null Seebeck coefficient at one doping is where the Fermi level would lie over 0.5 eV beyond the gap, which wasn't calculated.", "The highest power factor is sought among the dopings of 10¹⁷ to 10²¹ per cm³ that give the coefficient the carriers' own sign, and leave the Fermi level within 0.5 eV of the gap. At 300 and 600 K its coefficient is under 100 μV/K in size, so the carriers' own conduction of heat would leave a poor thermoelectric."]}, "run_times": {"this_property": ["r²SCAN+SOC single point with band energies, 4 runs (8 atoms, 392 k-points): from 22 s (bands at 30 k-points) to 33 s (bands at 86 k-points) on 16 vCPUs (AMD EPYC), summing to 1.9 min.", "BoltzTraP2, band interpolation and Boltzmann transport (8 atoms, 10 bands, 181 irreducible k-points): 14 s on 4 vCPUs (AMD EPYC).", "BoltzTraP2, band interpolation and search for valleys (8 atoms, 10 bands, 181 irreducible k-points): 15 s on 4 vCPUs (AMD EPYC).", "Together these used 32 vCPU-minutes."]}}